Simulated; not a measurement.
{"formula": "K4CrO4(NO3)2", "space_group": "P2_1/c", "property": "orbital make-up of the electronic states", "method": {"name": "r²SCAN, with Löwdin's projections of the states", "program": "our DFT code", "known_error": "In our tests on 61 crystals, our DFT code and VASP agreed within 0.05 eV on a centre and 1 point on a share nine times in ten, but another choice of orbitals often changes a share by 10 to 60% of itself, and typically moves a centre by 0.1 eV, or by 0.3 for an early metal's d and 0.7 for a metal's p."}, "notes": ["Our DFT code projects the states on free atoms' orbitals, made orthogonal by Löwdin's method, and our own script averages over energy, so counts and shares are approximate.", "A shell's centre is the mean energy of the middle 80% of its filled states, over all its element's atoms, and its marks are the means around their 10% and 90% points. Its count includes its share of the bonds, so a formally empty shell has one too.", "What a shell has below the lowest energy that is counted, as in the 2s bands of N, O and F, is left out, so its count can be short.", "Energies are from the valence-band top, and states are counted down to −12 eV, or −17 for K 3p. A shell may have gaps between its marks, so its centre is a mean and needn't be a level. Weight in a distant band can pull a mark far out, and the centre too.", "The shares of the highest filled and the lowest empty state are means over any states that are degenerate with them. Those within 0.3 eV can differ, since a flatter band nearby can outweigh that state.", "The rest of the states lies in shells that aren't named, such as most elements' outer s, or in no orbital, as between the atoms. Most metals' empty p shells aren't projected on, so their neighbours' counts and shares take in part of that weight.", "The remaining notes are on the crystal's structure and ground state.", "In a chromate or an alkali metal's vanadate, the gap in r²SCAN can be too wide, as four were by 15 to 23% in our tests."], "structure": {"cell": {"a": 10.083, "b": 11.1, "c": 9.745, "beta": 106.08}, "sites": [["K", "4e", 0.0781, 0.1273, 0.1076], ["K", "4e", 0.0957, 0.6264, 0.1126], ["K", "4e", 0.358, 0.1227, 0.5344], ["K", "4e", 0.3623, 0.6164, 0.5318], ["Cr", "4e", 0.2052, 0.6158, 0.8089], ["N", "4e", 0.1488, 0.1285, 0.7969], ["N", "4e", 0.4946, 0.1427, 0.2292], ["O", "4e", 0.1407, 0.6172, 0.6347], ["O", "4e", 0.1406, 0.501, 0.8755], ["O", "4e", 0.1434, 0.2265, 0.8588], ["O", "4e", 0.1488, 0.1279, 0.6681], ["O", "4e", 0.1526, 0.0311, 0.8625], ["O", "4e", 0.1631, 0.7415, 0.875], ["O", "4e", 0.373, 0.6009, 0.846], ["O", "4e", 0.3927, 0.5881, 0.2304], ["O", "4e", 0.4191, 0.1278, 0.1034], ["O", "4e", 0.4561, 0.2129, 0.3109]], "relaxed_in": "r²SCAN", "starting_structure": "a measured one from the Crystallography Open Database"}, "values": {"filled_shells": {"K 3p": {"electrons_per_atom": 6.0, "centre_eV": -11.22, "lower_mark_eV": -11.4, "upper_mark_eV": -11.1}, "Cr 3d": {"electrons_per_atom": 3.9, "centre_eV": -3.36, "lower_mark_eV": -3.6, "upper_mark_eV": -3.2}, "N 2p": {"electrons_per_atom": 1.8, "centre_eV": -7.68, "lower_mark_eV": -7.9, "upper_mark_eV": -7.2}, "O 2p": {"electrons_per_atom": 4.6, "centre_eV": -2.3, "lower_mark_eV": -7.4, "upper_mark_eV": -0.2}}, "shares_within_0.3_eV_of_the_valence_band_top_percent": {"O 2p": 99, "the rest": 1}, "shares_within_0.3_eV_of_the_conduction_band_bottom_percent": {"Cr 3d": 53, "O 2p": 40, "the rest": 7}, "shares_of_the_highest_filled_state_percent": {"O 2p": 100}, "shares_of_the_lowest_empty_state_percent": {"Cr 3d": 53, "O 2p": 39, "the rest": 8}}, "ground_state": {"method": "r²SCAN", "program": "our DFT code", "energy_above_hull_meV_per_atom": 0, "magnetic_order": "none"}, "notes_on_the_results": {"notes": ["The highest energy at which K 3p holds most of the states is −11.08 eV, and the next band begins 1.15 eV above that."]}, "run_times": {"this_property": ["Our DFT code, r²SCAN single point with density of states (68 atoms, 3×3×3 k-mesh, 180-point k-mesh for the density of states): 4.8 min on 16 vCPUs (AMD EPYC)."]}}